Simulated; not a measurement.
{"formula": "Cu3NbTe3Se", "space_group": "R3m", "property": "Seebeck coefficient against doping and temperature", "of": {"carriers": "electrons"}, "method": {"name": "Boltzmann equation at a constant relaxation time, on HSE06's bands with spin–orbit coupling, as our own script fitted them to its levels and r²SCAN's", "program": "The DFT code and BoltzTraP2 26.3.1", "known_error": "In our tests on 16 doped crystals with gaps under 1 eV in r²SCAN, it missed 66 measured coefficients by 20 μV/K in the median, and nine in ten by under 70."}, "notes": ["BoltzTraP2 interpolated the bands from 168 k-points that symmetry leaves distinct, and misses further points near the edges by about 2 meV.", "Each mass is that of one parabolic band with as many electrons and the same conductivity or Seebeck coefficient.", "The values without an axis are for grains of all orientations side by side.", "While one sign of carrier conducts, the coefficient depends on how the relaxation time changes with energy, and not on its length. The second set of values has scattering in proportion to the density of states, which in doped crystals missed measurements by more, nearly always falling short, and sometimes had the wrong sign.", "The highest power factor is sought among the dopings of 10¹⁷ to 10²¹ per cm³ that give the coefficient the carriers' own sign, and leave the Fermi level within 0.5 eV of the gap.", "Doping only moves the Fermi level in the static crystal's bands, which is crude at 10²¹ per cm³. Phonon drag and polarons are left out, and whether the crystal can be so doped or so heated isn't calculated.", "The remaining notes are on the crystal's structure and ground state.", "r²SCAN+rVV10 puts Cu's and Ag's filled d levels too high, so such a compound's gap is typically 0.6 to 1.1 eV too narrow, and can close."], "caution": "Some of these results are doubtful; see the notes after them.", "structure": {"cell": {"a": 8.211, "c": 10.215}, "sites": [["Cu", "9b", 0.1641, 0.8359, 0], ["Nb", "3a", 0, 0, 0.1675], ["Te", "9b", 0.1757, 0.8243, 0.2538], ["Se", "3a", 0, 0, 0.9278]], "relaxed_in": "r²SCAN+rVV10", "starting_structure": "a calculated one from the Open Quantum Materials Database"}, "values": {"net_doping_per_cm3": [1e+18, 1e+19, 1e+20, 1e+21], "seebeck_coefficient_microvolt_per_K": {"300 K": [-602, -405, -213, -65], "600 K": [-687, -489, -293, -112], "900 K": [-732, -535, -338, -150]}, "seebeck_coefficient_with_scattering_by_density_of_states_microvolt_per_K": {"300 K": [-553, -356, -168, -29], "600 K": [-634, -436, -240, -62], "900 K": [-660, -481, -284, -95]}, "seebeck_coefficient_by_axis_microvolt_per_K": {"a": {"300 K": [-602, -405, -213, -64], "600 K": [-686, -488, -292, -113], "900 K": [-732, -536, -339, -151]}, "c": {"300 K": [-602, -404, -214, -68], "600 K": [-688, -490, -294, -112], "900 K": [-731, -534, -336, -146]}}, "conductivity_over_relaxation_time_1e18_per_ohm_m_s": {"300 K": [0.026, 0.26, 2.6, 24], "600 K": [0.024, 0.24, 2.3, 20], "900 K": [0.02, 0.2, 1.9, 17]}, "conductivity_over_relaxation_time_by_axis_1e18_per_ohm_m_s": {"a": {"300 K": [0.027, 0.27, 2.7, 24], "600 K": [0.024, 0.24, 2.4, 20], "900 K": [0.02, 0.2, 2.0, 17]}, "c": {"300 K": [0.026, 0.26, 2.6, 24], "600 K": [0.023, 0.23, 2.3, 20], "900 K": [0.019, 0.19, 1.9, 16]}}, "undoped_seebeck_coefficient_microvolt_per_K": {"900 K": 332}, "undoped_seebeck_coefficient_with_scattering_by_density_of_states_microvolt_per_K": {"900 K": 746}, "undoped_seebeck_coefficient_by_axis_microvolt_per_K": {"a": {"900 K": 361}, "c": {"900 K": 261}}, "undoped_conductivity_over_relaxation_time_1e18_per_ohm_m_s": {"900 K": 0.0013}, "undoped_conductivity_over_relaxation_time_by_axis_1e18_per_ohm_m_s": {"a": {"900 K": 0.0014}, "c": {"900 K": 0.0011}}, "undoped_carriers_of_each_sign_per_cm3": {"900 K": 1.9e+16}, "fermi_level_above_the_conduction_band_bottom_eV": {"300 K": [-0.12, -0.06, 0.01, 0.14], "600 K": [-0.29, -0.17, -0.05, 0.12], "900 K": [-0.49, -0.31, -0.13, 0.08]}, "conductivity_mass_in_electron_masses": {"300 K": [1.1, 1.1, 1.1, 1.2], "600 K": [1.2, 1.2, 1.2, 1.4], "900 K": [1.4, 1.4, 1.4, 1.7]}, "seebeck_mass_in_electron_masses": {"300 K": [2.3, 2.3, 2.3, 2.2], "600 K": [2.2, 2.2, 2.2, 2.1], "900 K": [2.1, 2.1, 2.1, 2.0]}, "highest_power_factor_over_relaxation_time_1e10_W_per_m_K2_s": {"300 K": 14, "600 K": 29, "900 K": 39}, "doping_at_that_power_factor_per_cm3": {"300 K": 3e+20, "600 K": 5e+20, "900 K": 7e+20}, "seebeck_coefficient_at_that_power_factor_microvolt_per_K": {"300 K": -138, "600 K": -166, "900 K": -179}, "gap_of_these_bands_eV": 1.4}, "ground_state": {"method": "r²SCAN+rVV10", "program": "dft", "energy_above_hull_meV_per_atom": 2, "magnetic_order": "none"}, "notes_on_the_results": {"notes": ["The bands are r²SCAN's, corrected by a fit to HSE06's own levels at 48 k-points. Near the edges the fit misses a point that is left out of it by about 6 meV, on average.", "The bands have a gap of 1.40 eV, against a gap of 0.99 eV in r²SCAN with spin–orbit coupling.", "Within 0.3 eV of their bottom, the conduction bands have minima at the zone-boundary point k = (0.5, 0, 0.5) (3 valleys) and at the zone-boundary point k = (0, 0.5, 1) (3 valleys, 0.29 eV higher). Here k is in the reciprocal axes of the conventional cell. Valleys with a barrier of under 15 meV between them count as one.", "At 900 K and light doping, the undoped crystal's own electrons and holes shrink the second set's values, which then hang on the gap.", "The undoped values hang on the gap, and the coefficient above all on the assumption that electrons and holes have the same relaxation time. At 900 K they hold only for a perfect crystal, since a real one's defects can outnumber so few carriers. At 300 and 600 K the gap is too wide for the sums to give them."]}, "run_times": {"this_property": ["r²SCAN single point, 2 runs (8 atoms): 9 s (54 k-points) and 14 s (200 k-points) on 4 vCPUs (AMD EPYC).", "r²SCAN single point with band energies, 2 runs (8 atoms, 54 k-points): 10 s (bands at 21 k-points) and 15 s (bands at 36 k-points) on 4 vCPUs (AMD EPYC).", "r²SCAN+SOC single point with band energies, 4 runs (8 atoms, 54 k-points): from 10 s (bands at 31 k-points) to 30 s (bands at 71 k-points) on 16 vCPUs, summing to 84 s.", "r²SCAN+SOC single point with band energies, 3 runs (8 atoms, 54 k-points): from 33 s (bands at 6 k-points) to 53 s (bands at 9 k-points) on 4 vCPUs (Intel Xeon), summing to 2.1 min.", "Gaussian-process model of a hybrid's correction to the bands, 4 runs: 1 to 2 s each on 4 vCPUs (AMD EPYC), summing to 7 s.", "HSE06+SOC single point with band energies, 3 runs (8 atoms, 3×3×3 k-mesh, light settings): from 2.7 min to 6.6 min (both of those: bands at 12 k-points) on 16 vCPUs (AMD EPYC), summing to 14 min.", "BoltzTraP2, band interpolation and Boltzmann transport (8 atoms, 16 bands, 168 irreducible k-points): 7 s on 4 vCPUs (AMD EPYC).", "BoltzTraP2, band interpolation and search for valleys (8 atoms, 16 bands, 168 irreducible k-points): 2 s on 4 vCPUs (AMD EPYC).", "Together these used 4.3 vCPU-hours."]}}